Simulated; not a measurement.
{"formula": "ScPt7Si2", "space_group": "I4/mmm", "property": "optical response and colour of a metal", "method": {"name": "r²SCAN", "program": "dft", "known_error": "In our tests on 21 metals, its reflectance near 633 nm missed the measured one by 4 percentage points in the median, but by 19 to 28 in copper, TiN and AuAl₂, and in an earlier test by 38 in VN."}, "notes": ["The spectrum is that of independent particles, without local fields or spin–orbit coupling. The free electrons' damping isn't calculated, but taken as 0.1 eV. The transitions between bands are smeared by 0.1 eV, and their lifetimes, which would smooth peaks and dips, are left out.", "A reflectance is a flat surface's at normal incidence, and the colour is that of its mirror reflection in daylight. They and ε are means over polarisations. The film is free-standing and has that mean ε, and the sunlight is AM1.5G. The sphere is far smaller than the wavelength, and a value for a range is a mean over photon energy.", "The lowest plasmon is taken as the first energy at which ε₁ rises through zero with an ε₂ under 2, or under 5 if that zero is sharp. The strongest peak of energy loss can lie far higher. Over 8 eV ε₁ often grazes zero, so the plasmon can be many eV wide, and another zero could have counted. Its energy hasn't been tested against measurement."], "structure": {"cell": {"a": 3.973, "c": 19.752}, "sites": [["Sc", "2a", 0, 0, 0], ["Pt", "2b", 0, 0, 0.5], ["Pt", "4d", 0, 0.5, 0.25], ["Pt", "8g", 0, 0.5, 0.1037], ["Si", "4e", 0, 0, 0.3253]], "relaxed_in": "r²SCAN", "starting_structure": "a calculated one from the Alexandria database"}, "values": {"unscreened_plasma_energy_of_free_electrons_eV": 4.15, "least_unscreened_plasma_energy_over_polarisations_eV": 3.56, "polarisation_of_plasmon_and_onset": "across c", "lowest_plasmon_eV": 17.73, "interband_onset_eV": null, "reflectance_percent": {"450 nm": 57, "550 nm": 55, "633 nm": 57, "650 nm": 56}, "permittivity_at_633_nm": {"ε1": 4.5, "ε2": 28}, "interband_ε2": {"0.5 eV": 64, "0.75 eV": 45, "1 eV": 27, "1.25 eV": 22, "1.5 eV": 23, "2 eV": 27, "3 eV": 18, "5 eV": 9.1}, "colour_CIELAB": {"L*": 79, "a*": 0, "b*": -1, "C*": 2}, "sunlight_absorbed_by_an_opaque_piece_percent": 42, "daylight_through_a_10_nm_film_percent": 17, "width_of_hyperbolic_range_eV": 0.0, "absorption_of_a_small_sphere_in_water_um2_per_um3": {"400 to 700 nm": 11, "700 to 1350 nm": 5.0}, "mean_interband_ε2_from_800_to_2500_nm": 33}, "ground_state": {"method": "r²SCAN", "program": "dft", "energy_above_hull_meV_per_atom": 2, "magnetic_order": "none"}, "notes_on_the_results": {"notes": ["The free electrons' plasma energy is 4.15 eV (4.4 across c and 3.6 along c). The plasmon is given for light polarised across c, where the crystal conducts best. That polarisation's ε₁ first rises through zero at 1.19 eV, but with an ε₂ of 22 that is too damped to count as a plasmon. The lowest zero that is sharp, or has little loss, is the plasmon at 17.73 eV.", "Up to 8 eV, the mean ε₂ of the transitions between bands has a local peak of 28 at 1.8 eV. For light polarised across c, the ε₂ of the transitions between bands is already over 1 at 0.3 eV, the lowest energy that is looked at, so no onset is given. A clear window, in which it stays under 1 just above the plasmon, is looked for only where the plasmon lies under 5 eV.", "At 633 nm, depending on the polarisation, it reflects 58% across c and 54% along c, a contrast of 4 points.", "The absorption of a small sphere of it in water has no strong, clear peak between 0.5 and 5 eV, but rises to 53 μm² per μm³ by 5 eV. The sphere's plasmon needs ε₁ near −3.5 and a small ε₂.", "From 4.48 eV to 5.16 eV, ε₁ is negative for one polarisation and positive for another, and that is the widest of several such stretches. But to count as hyperbolic it has to be larger in size than ε₂ in both, and no such range is 0.05 eV wide. Within that stretch it comes nearest at 4.92 eV, where ε is −2.2 + 9.1i across c and 2.1 + 8.7i along c."]}, "run_times": {"this_property": ["r²SCAN single point with independent-particle optics (10 atoms, 512 k-points, 162 bands, k·p interpolation between the k-points): 2.3 min on 4 vCPUs (AMD EPYC)."]}}